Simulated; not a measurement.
{"formula": "V2Pd4Pt3", "space_group": "C2/m", "property": "orbital make-up of the electronic states", "method": {"name": "r²SCAN, with Löwdin's projections of the states", "program": "our DFT code", "known_error": "In our tests on 61 crystals, our DFT code and VASP agreed within 0.05 eV on a centre and 1 point on a share nine times in ten, but another choice of orbitals often changes a share by 10 to 60% of itself, and typically moves a centre by 0.1 eV, or by 0.3 for an early metal's d and 0.7 for a metal's p."}, "notes": ["Our DFT code projects the states on free atoms' orbitals, made orthogonal by Löwdin's method, and our own script averages over energy, so counts and shares are approximate.", "A shell's centre is the mean energy of the middle 80% of its filled states, over all its element's atoms, and its marks are the means around their 10% and 90% points. Its count includes its share of the bonds, so a formally empty shell has one too.", "Energies are from the Fermi level, and states are counted down to −12 eV, or −17 for V 3d. A shell may have gaps between its marks, so its centre is a mean and needn't be a level. Weight in a distant band can pull a mark far out, and the centre too.", "Densities of states are of both spins, and are converged to about 5%, except beside narrow peaks and in dips. Those at the Fermi level are averaged over about 0.1 eV, so beside a steep edge they take in its tail.", "The rest of the states lies in shells that aren't named, such as most elements' outer s, or in no orbital, as between the atoms. Most metals' empty p shells aren't projected on, so their neighbours' counts and shares take in part of that weight.", "These states are calculated without spin–orbit coupling, which would split Pt 5d.", "The remaining notes are on the crystal's structure and ground state.", "r²SCAN can give a metal moments that are too large, or that the real one lacks, and can choose the wrong order."], "values": {"filled_shells": {"V 3d": {"electrons_per_atom": 3.7, "centre_eV": -2.04, "lower_mark_eV": -5.1, "upper_mark_eV": -0.2}, "Pd 4d": {"electrons_per_atom": 9.2, "centre_eV": -3.2, "lower_mark_eV": -5.4, "upper_mark_eV": -1.0}, "Pt 5d": {"electrons_per_atom": 9.0, "centre_eV": -3.47, "lower_mark_eV": -5.6, "upper_mark_eV": -0.9}}, "states_at_the_fermi_level_per_eV_per_atom": 0.82, "mean_states_per_eV_per_atom_in_ranges_from_the_fermi_level": {"−1.5 to 0 eV": 1.09, "−0.3 to 0 eV": 1.05, "0 to 0.3 eV": 0.78, "0 to 1.5 eV": 0.85}, "shares_at_the_fermi_level_percent": {"V 3d": 39, "Pt 5d": 26, "Pd 4d": 23, "the rest": 12}, "states_at_the_fermi_level_per_eV_per_atom_of_its_element": {"V 3d": 1.45, "Pd 4d": 0.43, "Pt 5d": 0.64}}, "structure": {"cell": {"a": 8.792, "b": 3.86, "c": 8.235, "beta": 109.73}, "sites": [["V", "4i", 0.3308, 0, 0.7723], ["Pd", "4i", 0.0015, 0, 0.6714], ["Pd", "4i", 0.3331, 0, 0.1075], ["Pt", "2a", 0, 0, 0], ["Pt", "4i", 0.328, 0, 0.4402]], "relaxed_in": "r²SCAN", "starting_structure": "a calculated one from the Alexandria database"}, "ground_state": {"method": "r²SCAN", "program": "our DFT code", "energy_above_hull_meV_per_atom": 44, "magnetic_order": "antiferromagnetic"}, "notes_on_the_results": {"notes": ["Within 1.5 eV of the Fermi level the density of states, per eV and atom and averaged over about 0.1 eV, is highest (1.31) at −0.50 eV. Within 1.5 eV of the Fermi level it is lowest (0.76) at +0.95 eV."]}, "run_times": {"this_property": ["Our DFT code, r²SCAN single point with density of states, 2 runs (18 atoms, 200 k-points, 1,350-point k-mesh for the density of states, spin-polarised): 3.7 to 8.0 min each on 16 vCPUs (AMD EPYC)."]}}